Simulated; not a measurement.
{"material": "amorphous Si₄₁H₃₂C₂₇ at 2.045 g/cm³", "nominal_atomic_percent": {"C": 27.0, "H": 32.0, "Si": 41.0}, "how_its_cells_were_made": "Learned potentials (NEPs) cooled 6 melts of about 129 atoms (starting temperature 3100 to 3500 K) at 6.7 to 29 K/ps, at the stated density. Of several coolings of each, the amorphous one of lowest energy was annealed by the learned potential PET-MAD. The amorphous ones were 1 from NEP89 and 5 from the NEP fitted to PBEsol. VASP, in r²SCAN+rVV10 without spin, then relaxed each glass's atoms at 0 K. Springs hindered gas molecules from forming while it was hot. The density is an input. So fast a quench leaves far more dangling bonds than a real film has, and the composition may really crystallise or unmix.", "caution": "Some of these results are doubtful; see the notes after them.", "remarks": ["Some of these results are doubtful; see the notes after them."], "cell": "Number 4 of 6. One cell's values scatter about the glass's.", "atoms_in_the_cell": {"C": 34, "H": 40, "Si": 52}, "structure": {"method": "A learned potential's quench, last relaxed in r²SCAN+rVV10 by our DFT code.", "cubic_cell_side_angstrom": 11.573, "positions_angstrom": {"C": [[10.44, 1.91, 0.52], [9.39, 7.15, 2.79], [8.85, 7.96, 4.16], [0.52, 10.98, 11.32], [0.67, 6.88, 1.54], [10.81, 4.1, 2.38], [0.36, 8.03, 4.32], [4.96, 4.75, 2.91], [7.35, 10.76, 4.34], [6.88, 6.44, 1.07], [7.8, 9.4, 1.63], [5.34, 4.61, 8.35], [1.18, 10.98, 4.72], [7.02, 0.9, 0.6], [5.22, 4.91, 11.43], [11.43, 4.69, 10.95], [10.22, 10.26, 5.56], [3.8, 7.06, 1.84], [1.36, 1.14, 2.31], [7.04, 1.42, 2.14], [7.81, 4.52, 3.33], [10.1, 1.1, 3.7], [6.23, 7.56, 3.71], [4.34, 2.14, 1.27], [10.95, 9.95, 2.41], [8.35, 3.74, 0.27], [4.19, 0.07, 3.61], [3.16, 8.22, 4.79], [2.19, 4.24, 1.42], [2.72, 4.95, 9.93], [2.23, 9.62, 2.23], [1.83, 2.25, 11.03], [4.71, 2.38, 9.88], [2.08, 5.38, 3.96]], "H": [[8.82, 7.72, 11.48], [2.42, 2.48, 8.35], [11.42, 7.86, 8.51], [7.85, 10.32, 10.67], [9.64, 3.55, 9.16], [5.15, 9.83, 5.53], [0.32, 0.27, 7.29], [2.97, 0.38, 9.28], [7.98, 5.48, 7.96], [11.33, 1.36, 9.54], [8.25, 0.39, 6.67], [0.29, 3.84, 8.3], [4.62, 0.02, 11.06], [3.42, 9.7, 7.18], [5.58, 0.46, 6.06], [7.68, 5.76, 5.46], [7.65, 3.98, 6.22], [10.27, 8.99, 10.64], [2.17, 3.57, 6.18], [10.11, 1.56, 6.51], [1.36, 10.72, 8.77], [10.41, 5.74, 8.58], [10.26, 7.65, 6.54], [9.71, 3.47, 5.16], [5.69, 9.93, 11.4], [7.66, 2.13, 4.78], [4.93, 7.66, 10.92], [9.8, 11.17, 9.84], [10.08, 5.44, 4.69], [4.95, 2.16, 7.08], [0.85, 9.47, 7.03], [7.86, 9.63, 6.84], [2.45, 1.88, 4.81], [1.43, 6.56, 6.37], [7.04, 2.34, 8.28], [10.15, 6.93, 11.28], [3.01, 10.03, 10.38], [2.4, 8.21, 11.46], [0.31, 2.53, 5.2], [8.65, 1.57, 9.96]], "Si": [[6.49, 5.85, 2.81], [11.12, 7.98, 2.63], [1.75, 9.33, 4.05], [10.83, 4.45, 9.17], [7.46, 9.07, 3.42], [2.6, 6.27, 8.8], [4.14, 8.78, 6.26], [1.64, 4.14, 11.16], [5.89, 7.41, 7.07], [6.96, 10.48, 0.3], [4.47, 8.12, 3.31], [4.41, 4.25, 9.95], [8.57, 1.86, 11.41], [5.61, 2.75, 8.28], [2.26, 7.95, 1.33], [2.46, 2.32, 1.23], [1.72, 6.92, 4.94], [8.35, 0.42, 3.09], [10.44, 2.19, 5.21], [0.86, 5.06, 2.43], [5.09, 6.7, 0.47], [7.21, 3.57, 4.87], [10.29, 10.43, 11.03], [5.21, 1.34, 11.39], [8.43, 10.68, 5.94], [11.56, 6.53, 11.35], [9.56, 5.24, 3.31], [10.26, 3.81, 0.56], [5.54, 11.21, 4.82], [7.41, 3.32, 1.88], [4.15, 10.21, 2.22], [2.94, 1.82, 9.58], [7.11, 5.15, 11.26], [8.24, 7.65, 1.25], [5.14, 1.52, 2.83], [4.3, 5.64, 7.13], [6.77, 5.78, 8.79], [1.56, 10.02, 10.06], [4.96, 3.44, 4.27], [3.32, 5.4, 2.5], [10.33, 8.41, 5.26], [0.91, 7.78, 9.55], [11.09, 2.01, 2.34], [0.25, 1.26, 10.94], [9.35, 10.48, 1.6], [7.33, 7.17, 5.17], [2.33, 0.68, 3.96], [5.22, 3.8, 1.32], [0.31, 10.69, 6.37], [3.06, 4.39, 5.33], [10.96, 10.98, 4.0], [0.93, 10.82, 1.58]]}}, "density": {"method": "It's an input.", "g_per_cm3": 2.05}, "pressure": {"method": "The static pressure at that density, in r²SCAN+rVV10 by our DFT code.", "known_error": "It was within 1.5 GPa of VASP's in 19 films. It depends on the quench, and isn't a prediction of a deposited film's stress.", "gpa": -2.7}, "thermal_conductivity": {"method": "Calculated by the harmonic theory of Allen and Feldman, in r²SCAN+rVV10 without spin, by our plane-wave PAW DFT code. That relaxed the cell's atoms again at its volume, to 0.003 eV/Å, and found its force constants by perturbation theory, at 500 eV and the k-point (¼, ¼, ¼). They were interpolated to 4×4×4 wavevectors, with the long-ranged forces of the Born charges. A mode's diffusivity sums its couplings to the others by the heat flux, and we gave that sum's delta function a Gaussian's standard deviation of 1.6 meV, which is four spacings of the lower half of the modes. The modes have Bose–Einstein statistics, and the structure is frozen at every temperature. Anharmonicity, the long free paths of sound waves, any electrons' heat and a film's interfaces are left out.", "known_error": "It failed its check, and can read far too low. For 17 films of silicon nitride, silicon and carbon at room temperature, it gave a median 0.7 of the measured value, and 0.4 to 1.0 for eight in ten. It told them apart no better than one constant does. Hydrogenated silicon came out at a third of the measured value, and a bulk diamond-like carbon at under a tenth. Three carbon films read 0.8 to 1.5 at room temperature, and 0.4 to 0.9 at 100 K.", "cautions": ["Some of these results are doubtful; see the notes after them."], "at_300_k_w_per_m_k": 0.668, "along_x_y_and_z_at_300_k_w_per_m_k": [0.93, 0.764, 0.309], "by_temperature_w_per_m_k": {"100 K": 0.306, "150 K": 0.442, "200 K": 0.54, "250 K": 0.613, "300 K": 0.668, "400 K": 0.741, "500 K": 0.784, "600 K": 0.812}, "notes_on_the_results": {"cautions": ["In this cell, halving or doubling the Gaussian changes the value at 100 K by 15%."]}}, "dielectric_response": {"method": "Perturbation theory in r²SCAN+rVV10 by our DFT code, on a shifted 2×2×2 mesh, with the ions' part from the harmonic modes at Γ. One soft mode can dominate that part in a cell.", "known_error": "These weren't checked against measurements, and defect levels in a quenched cell's gap can inflate them. In 16 cells the electronic constant was a median 7% above that of a method in VASP, and the static one 11%.", "electronic_dielectric_constant": 5.87, "static_dielectric_constant": 8.2, "mean_born_charges_e": {"C": -2.34, "H": -0.51, "Si": 1.93}}, "notes_on_the_results": {"caution": ["Some or all of this glass's cells have partly unmixed, into domains about as wide as a cell. So the values can depend on the cell's size, and needn't be a uniform glass's."], "remarks": ["The cells together hold free molecules, which a real film might lose: 2 CH4."]}, "run_times": ["r²SCAN+rVV10 relaxation, perturbation theory with a field and Allen–Feldman sums in our DFT code (126 atoms): 1,020 s on 16 vCPUs (AMD EPYC)."]}